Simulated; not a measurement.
{"material": "amorphous SiO₂/largely crystalline HfO₂ with an oxide layer of 50% Ca and 50% Sc", "family": "dipole layers between amorphous silica and largely crystalline hafnia", "design": {"dopant": "Sc", "codopant": "Ca", "share": 50}, "added_cations_1e14_per_cm2": {"Ca": 3.63, "Sc": 3.63}, "method": "Learned potentials made this structure. NEP89 quenched the two films, and PET-MAD relaxed them, and then, with every mass set to 25 u, melted the middle of the stack at 5000 K, held it at 3200 K for 4.5 ps, cooled it to 1400 K in 9 ps and then to 100 K, and relaxed it. r²SCAN at 500 eV (PAW, Γ point, dipole correction) then relaxed it for up to 12 steps, towards 0.12 eV/Å. Atoms tagged 0 stayed where the potentials put them, and those tagged 2 moved as one body. The undoped stacks' and crystalline oxides' values were calculated beforehand in the DFT code, with the same PAW files. A threshold shift is the vacuum step of a blank, which is the same stack with a layer of HfO₂, less this stack's.", "check_against_measurements": "This method missed its check: for six elements, differences between mean shifts were 0.32 V off, where 0.25 was allowed and predicting no change gives 0.44. That supports a large change's direction, and not its size. The other quantities are unchecked. No measured shift was compared for Ca. Measured with Sc alone, in other stacks: −0.05 V for a whole film of its oxide, with fixed charge taken out (Adachi et al., ECS Transactions 11(4), 157, 2007).", "limits": "There is no silicon channel, gate metal or fixed charge, and the layer was put at the interface by hand. The potentials have no explicit long-range electrostatics. PET-MAD's energies favour large dipoles more than r²SCAN's do, so it probably exaggerates differences between layers. The slab's free faces can set its gap. The melt's height is fixed by an assumed volume for each oxide, which the added thickness mostly repeats.", "note": "This is one small glass. Its step scatters from glass to glass by 0.6 to 1.2 V, depending on the layer, so only the mean of many is a prediction. A state's shares are as the DFT code divides it among the atoms, and another division would give other shares.", "zero_of_the_shifts": "The blank only adds HfO₂ to HfO₂, which should shift nothing, yet its vacuum step lies 0.26 ± 0.05 V from that of the stack with no layer, for an unknown cause. So the zero of these shifts is unsure by about that much, and those from the blank were mostly more negative than the measured ones.", "threshold_shift_of_all_cells_V": {"mean": -0.496, "standard_error": 0.076, "cells": 128, "mean_from_the_stack_with_no_layer": -0.231}, "r2SCAN": {"vacuum_step_hafnia_less_silica_eV": 0.887, "slab_gap_eV": 2.401, "highest_filled_state_shares": {"Si": 0.0, "O": 0.96, "Hf": 0.04, "Ca": 0.0, "Sc": 0.0}, "lowest_empty_state_shares": {"Si": 0.48, "O": 0.52, "Hf": 0.0, "Ca": 0.0, "Sc": 0.0}, "threshold_shift_V": -2.753, "largest_force_left_eV_per_angstrom": 0.104, "dopants": {"Ca": {"effective_coordination_number": 4.18, "oxygen_bond_angstrom": 2.329, "share_of_its_oxygens_on_Si": 0.68, "share_of_its_oxygens_on_Hf": 0.42}, "Sc": {"effective_coordination_number": 4.85, "oxygen_bond_angstrom": 2.068, "share_of_its_oxygens_on_Si": 0.53, "share_of_its_oxygens_on_Hf": 0.58}}, "Si_O_Si_bridges": 39, "oxygens_on_one_Si": 17, "O_O_bonds": 0}, "structure_from_the_learned_potentials": {"cell_angstrom": [10.5, 10.5, 29.0], "elements": "Si O O O O Si O Si O O O O O O O O Si O O O O Si Si O Si Si Si Si O O O O O O O O O Si O O O Si Si O O O Si O Si Si Si Si O O Si O O O O O O O Si Si O O Si Si O Si O O O O O O O Hf O O O O O O Hf Hf Hf Hf Hf Hf Hf O O Hf Hf Hf Hf Hf Hf Hf Hf Hf Hf O O O O O Hf O O O Hf O O Hf O O O O O O O O O O O O O Hf O O Hf O O O O O Hf O O O O O O Ca O Sc O O Sc Sc Ca O O O O Ca O Sc Ca O", "tags": "000001100110010111111111100010001000000110111110011101001001010011111110221112121112121112222121111112212212211121221112221222122211222211122112111111111111111111", "positions_angstrom": [[9.438, 1.567, 7.528], [3.667, 6.087, 7.687], [10.252, 8.343, 5.907], [7.912, 2.169, 7.68], [0.241, 3.894, 8.809], [1.383, 6.281, 12.207], [8.268, 9.555, 13.136], [0.986, 3.529, 7.435], [6.335, 0.138, 7.442], [5.085, 8.91, 13.388], [5.738, 1.596, 12.159], [3.45, 8.221, 9.21], [4.907, 9.695, 5.55], [1.239, 1.801, 11.089], [9.073, 8.654, 8.406], [3.071, 2.258, 12.904], [3.609, 5.087, 13.94], [6.699, 6.831, 13.682], [1.057, 5.861, 10.623], [7.685, 5.653, 17.667], [4.445, 0.076, 10.553], [5.266, 5.656, 10.754], [8.44, 9.715, 11.598], [3.052, 4.312, 15.247], [10.352, 5.011, 9.939], [6.342, 1.71, 7.797], [2.511, 9.424, 8.62], [1.383, 8.343, 6.11], [10.483, 5.911, 13.048], [2.467, 2.821, 7.558], [5.47, 8.047, 7.49], [5.261, 2.635, 6.981], [0.532, 3.348, 13.084], [9.355, 0.16, 6.747], [1.267, 4.969, 6.761], [10.402, 2.577, 6.672], [9.43, 6.233, 9.147], [3.481, 10.419, 5.962], [10.253, 1.352, 8.921], [1.661, 10.129, 9.802], [4.12, 4.651, 10.377], [2.72, 5.62, 6.44], [4.198, 3.805, 16.321], [9.532, 4.339, 11.163], [5.976, 1.802, 9.419], [5.643, 8.066, 15.957], [1.49, 2.11, 12.721], [7.583, 8.795, 6.162], [6.082, 9.27, 6.627], [5.881, 0.76, 10.763], [5.204, 7.315, 13.307], [8.952, 7.637, 9.574], [2.229, 6.995, 5.677], [1.621, 7.824, 12.47], [9.071, 9.065, 6.818], [2.196, 9.582, 5.392], [9.842, 10.386, 11.078], [1.453, 8.596, 7.716], [3.56, 4.339, 5.774], [5.635, 6.591, 9.45], [3.37, 10.364, 7.602], [8.566, 8.112, 10.993], [4.518, 7.212, 8.499], [3.714, 2.834, 6.461], [7.228, 10.337, 10.726], [8.618, 4.193, 13.779], [1.741, 0.546, 15.035], [9.859, 4.399, 12.799], [5.136, 5.088, 16.541], [0.444, 0.677, 10.22], [3.26, 10.107, 17.257], [3.457, 1.497, 5.531], [0.254, 9.789, 21.582], [3.759, 2.015, 21.79], [7.169, 8.067, 18.253], [4.952, 4.323, 13.473], [2.229, 0.558, 19.481], [7.257, 0.543, 23.171], [3.924, 7.763, 17.885], [7.253, 9.789, 21.584], [5.509, 3.333, 20.016], [9.031, 8.838, 19.936], [1.988, 3.269, 19.925], [5.505, 6.95, 23.602], [7.258, 4.374, 19.408], [3.757, 0.541, 23.169], [9.465, 10.463, 16.594], [7.052, 9.64, 19.465], [3.708, 8.714, 15.942], [2.005, 8.38, 22.066], [9.006, 3.133, 22.086], [9.004, 4.507, 23.555], [2.007, 1.693, 23.606], [9.014, 7.183, 18.4], [5.506, 8.38, 22.066], [0.49, 9.831, 19.494], [1.757, 2.043, 18.088], [6.577, 1.347, 17.015], [5.79, 6.722, 17.53], [3.809, 4.502, 19.531], [3.783, 9.662, 19.149], [7.255, 5.799, 23.181], [3.755, 5.8, 23.18], [5.421, 5.724, 19.26], [9.005, 6.949, 23.601], [5.504, 9.754, 23.533], [0.089, 8.571, 17.956], [2.003, 4.507, 23.555], [5.507, 3.132, 22.087], [3.205, 10.407, 14.596], [9.003, 3.427, 19.956], [3.486, 3.387, 17.747], [0.255, 5.799, 23.179], [9.075, 5.953, 19.888], [3.754, 4.54, 21.601], [0.256, 0.543, 23.169], [2.073, 7.59, 15.946], [0.102, 0.752, 18.126], [0.056, 6.001, 17.744], [0.254, 4.541, 21.6], [5.505, 4.508, 23.555], [7.256, 4.542, 21.6], [2.029, 8.512, 19.792], [0.256, 2.018, 21.791], [9.008, 9.752, 23.534], [2.004, 6.949, 23.6], [7.965, 0.129, 17.978], [3.756, 7.263, 21.784], [0.255, 7.263, 21.783], [9.006, 8.378, 22.066], [8.706, 8.766, 15.774], [7.141, 3.057, 17.823], [2.007, 3.132, 22.086], [9.007, 1.692, 23.608], [7.255, 7.262, 21.783], [7.258, 2.017, 21.792], [0.314, 3.392, 17.875], [6.666, 5.087, 11.3], [0.261, 4.676, 19.422], [5.508, 1.692, 23.608], [2.007, 9.754, 23.534], [5.021, 2.491, 15.782], [5.534, 0.341, 18.595], [3.751, 9.788, 21.581], [2.18, 5.712, 19.24], [3.42, 9.017, 11.73], [8.476, 1.545, 15.954], [7.01, 9.019, 14.697], [6.118, 0.275, 15.226], [1.843, 1.777, 16.05], [1.759, 7.224, 17.941], [6.816, 4.874, 13.193], [3.831, 2.608, 10.798], [5.383, 8.663, 20.022], [0.678, 9.959, 15.562], [0.996, 0.866, 13.588], [4.741, 6.892, 11.784], [8.971, 3.695, 16.558], [4.045, 6.652, 14.264], [4.802, 1.314, 14.05], [0.216, 7.98, 14.656], [2.483, 5.241, 12.777]]}, "structure_after_r2SCAN": {"cell_angstrom": [10.5, 10.5, 29.0], "elements": "Si O O O O Si O Si O O O O O O O O Si O O O O Si Si O Si Si Si Si O O O O O O O O O Si O O O Si Si O O O Si O Si Si Si Si O O Si O O O O O O O Si Si O O Si Si O Si O O O O O O O Hf O O O O O O Hf Hf Hf Hf Hf Hf Hf O O Hf Hf Hf Hf Hf Hf Hf Hf Hf Hf O O O O O Hf O O O Hf O O Hf O O O O O O O O O O O O O Hf O O Hf O O O O O Hf O O O O O O Ca O Sc O O Sc Sc Ca O O O O Ca O Sc Ca O", "tags": "000001100110010111111111100010001000000110111110011101001001010011111110221112121112121112222121111112212212211121221112221222122211222211122112111111111111111111", "positions_angstrom": [[9.438, 1.567, 7.528], [3.667, 6.087, 7.687], [10.252, 8.343, 5.907], [7.912, 2.169, 7.68], [0.241, 3.894, 8.809], [1.416, 6.214, 12.128], [8.2, 9.607, 13.083], [0.986, 3.529, 7.435], [6.335, 0.138, 7.442], [5.178, 8.782, 13.203], [5.801, 1.51, 12.117], [3.45, 8.221, 9.21], [4.907, 9.695, 5.55], [1.248, 1.845, 11.021], [9.073, 8.654, 8.406], [3.096, 2.098, 12.883], [3.626, 4.975, 13.753], [6.719, 6.659, 13.504], [1.055, 5.862, 10.548], [7.682, 5.406, 17.438], [4.438, 0.029, 10.54], [5.333, 5.581, 10.604], [8.439, 9.724, 11.556], [3.073, 4.149, 15.023], [10.339, 5.0, 9.925], [6.342, 1.71, 7.797], [2.511, 9.424, 8.62], [1.383, 8.343, 6.11], [10.556, 5.799, 13.016], [2.467, 2.821, 7.558], [5.47, 8.047, 7.49], [5.261, 2.635, 6.981], [0.55, 3.213, 13.128], [9.355, 0.16, 6.747], [1.267, 4.969, 6.761], [10.402, 2.577, 6.672], [9.43, 6.233, 9.147], [3.481, 10.419, 5.962], [10.253, 1.352, 8.921], [1.646, 10.128, 9.785], [4.201, 4.605, 10.123], [2.72, 5.62, 6.44], [4.216, 3.602, 16.081], [9.58, 4.273, 11.157], [5.964, 1.778, 9.406], [5.645, 7.816, 15.753], [1.516, 2.009, 12.664], [7.583, 8.795, 6.162], [6.082, 9.27, 6.627], [5.886, 0.686, 10.71], [5.235, 7.186, 13.128], [8.933, 7.629, 9.566], [2.229, 6.995, 5.677], [1.646, 7.74, 12.435], [9.071, 9.065, 6.818], [2.196, 9.582, 5.392], [9.84, 10.411, 11.064], [1.453, 8.596, 7.716], [3.56, 4.339, 5.774], [5.709, 6.584, 9.358], [3.37, 10.364, 7.602], [8.622, 8.114, 10.996], [4.518, 7.212, 8.499], [3.714, 2.834, 6.461], [7.242, 10.277, 10.608], [8.654, 4.117, 13.742], [1.733, 0.276, 14.793], [9.92, 4.297, 12.787], [5.177, 4.871, 16.261], [0.452, 0.688, 10.212], [3.264, 9.875, 17.028], [3.457, 1.497, 5.531], [0.249, 9.481, 21.33], [3.753, 1.708, 21.539], [7.182, 7.825, 18.003], [4.938, 4.241, 13.171], [2.227, 0.283, 19.251], [7.252, 0.235, 22.919], [3.922, 7.511, 17.666], [7.248, 9.481, 21.332], [5.508, 3.048, 19.755], [9.032, 8.547, 19.682], [1.983, 2.966, 19.658], [5.5, 6.642, 23.35], [7.263, 4.103, 19.177], [3.751, 0.234, 22.918], [9.46, 10.234, 16.395], [7.05, 9.369, 19.242], [3.703, 8.438, 15.763], [2.0, 8.072, 21.815], [9.001, 2.826, 21.835], [8.999, 4.2, 23.304], [2.002, 1.385, 23.354], [9.018, 6.923, 18.173], [5.501, 8.072, 21.815], [0.494, 9.558, 19.258], [1.767, 1.771, 17.846], [6.583, 1.103, 16.857], [5.806, 6.473, 17.33], [3.811, 4.208, 19.303], [3.786, 9.407, 18.933], [7.25, 5.492, 22.929], [3.75, 5.492, 22.929], [5.396, 5.45, 19.017], [9.0, 6.641, 23.35], [5.499, 9.446, 23.282], [0.092, 8.323, 17.698], [1.998, 4.2, 23.304], [5.502, 2.824, 21.836], [3.171, 10.09, 14.318], [8.995, 3.124, 19.684], [3.502, 3.148, 17.486], [0.25, 5.491, 22.928], [9.078, 5.663, 19.641], [3.748, 4.232, 21.35], [0.251, 0.235, 22.918], [2.08, 7.316, 15.777], [0.118, 0.497, 17.892], [0.048, 5.74, 17.486], [0.249, 4.233, 21.348], [5.5, 4.2, 23.303], [7.251, 4.234, 21.349], [2.022, 8.236, 19.544], [0.251, 1.71, 21.539], [9.003, 9.444, 23.283], [1.999, 6.641, 23.348], [7.973, -0.096, 17.786], [3.751, 6.956, 21.533], [0.249, 6.955, 21.531], [9.001, 8.071, 21.815], [8.698, 8.5, 15.625], [7.133, 2.838, 17.57], [2.002, 2.824, 21.835], [9.001, 1.384, 23.357], [7.25, 6.955, 21.532], [7.252, 1.71, 21.54], [0.334, 3.125, 17.602], [6.722, 4.972, 11.146], [0.254, 4.379, 19.172], [5.503, 1.384, 23.357], [2.002, 9.447, 23.283], [5.037, 2.294, 15.535], [5.532, 0.091, 18.397], [3.746, 9.48, 21.33], [2.169, 5.417, 19.012], [3.321, 9.11, 11.866], [8.467, 1.29, 15.731], [7.012, 8.809, 14.577], [6.055, 0.015, 15.137], [1.892, 1.512, 15.785], [1.767, 6.948, 17.762], [6.841, 4.705, 13.043], [3.988, 2.671, 10.917], [5.384, 8.378, 19.763], [0.653, 9.717, 15.316], [1.019, 0.65, 13.343], [4.755, 6.761, 11.634], [8.968, 3.481, 16.31], [4.048, 6.545, 14.079], [4.808, 1.042, 13.947], [0.184, 7.648, 14.683], [2.507, 5.111, 12.58]]}, "run_times": ["melt and quench of 2 cells with the learned potential PET-MAD, 64 runs (162 atoms): 2,606 to 8,072 s each on 4 vCPUs (AMD EPYC, Intel Xeon).", "r²SCAN relaxation, 128 runs (162 atoms): 84 to 991 s each on 16 vCPUs (AMD EPYC, Intel Xeon).", "HSE06 single point, 4 runs (162 atoms): 425 to 813 s each on 16 vCPUs (AMD EPYC, Intel Xeon)."]}